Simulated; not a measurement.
{"formula": "SrAl2O(BO3)2", "space_group": "R32", "property": "refractive index and optical absorption", "method": {"name": "r²SCAN by independent particles, moved to HSE06's gap, without excitons, local fields, phonons or spin–orbit coupling", "program": "dft", "known_error": "In our tests on 54 crystals with direct gaps over 1.2 eV, it missed the refractive index measured below the gap by 3% on average, while Abbe numbers were about a quarter too high, and absorption near the edge was often only half the measured."}, "notes": ["The onsets share the error of HSE06's gap. In our tests on 19 crystals other than halides to which it gave over 6 eV, HSE06 missed the measured gap, mostly an edge of absorption, by 0.65 eV on average, and was usually too narrow.", "The remaining notes are on the crystal's structure and ground state.", "The gap in r²SCAN is typically 20 to 30% too narrow, by our tests."], "values": {"refractive_index_at_long_wavelengths": 1.52, "electronic_permittivity": 2.32, "refractive_index_at_589_nm": 1.54, "refractive_index_at_589_nm_by_polarisation": {"across c": 1.55, "along c": 1.51}, "birefringence_at_long_wavelengths": 0.041, "birefringence_at_589_nm": 0.043, "abbe_number": 71, "onset_of_direct_absorption_at_1_per_μm_eV": 6.75, "onset_above_band_gap_eV": 0.36, "onset_of_direct_absorption_at_10_per_μm_eV": 8.38, "direct_absorption_at_589_nm_per_μm": 0, "efficiency_of_an_ideal_solar_cell_0.5_μm_thick_by_direct_absorption_percent": 0.0}, "structure": {"cell": {"a": 4.903, "c": 24.115}, "sites": [["Sr", "3a", 0, 0, 0], ["Al", "6c", 0, 0, 0.4304], ["B", "6c", 0, 0, 0.2651], ["O", "3b", 0, 0, 0.5], ["O", "18f", 0.0293, 0.4211, 0.9342]], "relaxed_in": "r²SCAN", "starting_structure": "a calculated one from the Open Quantum Materials Database"}, "ground_state": {"method": "r²SCAN", "program": "dft", "energy_above_hull_meV_per_atom": 23, "magnetic_order": "none"}, "notes_on_the_results": {"notes": ["Every transition is moved up by 1.11 eV, which makes the least direct gap 6.42 eV, as in HSE06. The band gap in HSE06 is 6.39 eV, and without phonons nothing is absorbed between the two.", "The transition across r²SCAN's least direct gap, at Γ, is weak: its Kane energy 2|p|²/m is 0.45 eV, as a mean over polarisations (0.68 across c and 0.00 along c). That is summed over the 2 transitions within about 0.03 eV of the lowest. The first transition at that point whose mean Kane energy is 1 eV or more lies 1.06 eV higher.", "Direct absorption that is under 1 per μm, but can still matter in a thick piece, begins at the least direct gap of 6.42 eV.", "Some polarisation reaches 1 per μm at 6.59 eV, and at 8.03 eV all of them do, a spread of 1.43 eV. By axis, it is first reached at 6.59 eV across c and 8.03 eV along c.", "Up to 13 eV, the mean ε₂, smoothed by 0.1 eV, has 5 peaks, of which the lowest in energy and the most prominent are 0.89 at 8.6 eV, 3.3 at 10.4 eV, 2.8 at 11.0 eV and 2.3 at 12.7 eV."]}, "run_times": {"this_property": ["HSE06 single point (12 atoms, 32 k-points): 6 s on 16 vCPUs (AMD EPYC).", "r²SCAN single point with independent-particle optics (12 atoms, 108 k-points, 74 bands, k·p interpolation between the k-points): 26 s on 4 vCPUs (AMD EPYC).", "r²SCAN single point with independent-particle optics (12 atoms, 108 k-points, 1 k-point for the optics, 29 empty bands): 9 s on 4 vCPUs (AMD EPYC).", "Together these used 3.9 vCPU-minutes."]}}